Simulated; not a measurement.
{"material": "amorphous N₄₀Si₃₅H₂₅ at 2.062 g/cm³", "nominal_atomic_percent": {"H": 25.0, "N": 40.0, "Si": 35.0}, "how_its_cells_were_made": "Learned potentials (NEPs) cooled 6 melts of about 120 atoms (starting temperature 3800 to 4000 K) at 8.3 to 35 K/ps, at the stated density. Of several coolings of each, the amorphous one of lowest energy was annealed by the learned potential PET-MAD. The amorphous ones were 6 from the NEP fitted to PBEsol. VASP, in r²SCAN+rVV10 without spin, then relaxed each glass's atoms at 0 K. Springs hindered gas molecules from forming while it was hot. The density is an input. So fast a quench leaves far more dangling bonds than a real film has, and the composition may really crystallise or unmix.", "cell": "Number 1 of 6. One cell's values scatter about the glass's.", "atoms_in_the_cell": {"H": 30, "N": 48, "Si": 42}, "structure": {"method": "A learned potential's quench, last relaxed in r²SCAN+rVV10 by our DFT code.", "cubic_cell_side_angstrom": 11.487, "positions_angstrom": {"H": [[5.08, 10.78, 9.19], [11.15, 3.16, 1.84], [3.72, 9.63, 0.65], [10.06, 0.88, 2.24], [0.27, 9.22, 0.06], [3.22, 0.4, 4.76], [1.96, 3.27, 11.18], [5.51, 0.86, 4.66], [1.88, 5.16, 9.67], [1.7, 10.25, 3.02], [9.71, 7.52, 8.01], [11.12, 5.25, 8.28], [5.65, 2.74, 7.62], [4.23, 6.57, 1.04], [4.28, 2.84, 9.58], [0.52, 5.07, 0.69], [1.91, 1.53, 2.03], [5.13, 6.03, 2.8], [5.05, 0.26, 0.29], [1.74, 7.06, 6.88], [2.3, 3.9, 2.24], [0.64, 7.15, 1.92], [0.67, 5.67, 4.05], [1.68, 7.0, 11.24], [1.9, 0.13, 10.37], [4.44, 8.68, 9.7], [3.64, 6.69, 8.57], [7.74, 6.86, 7.64], [4.78, 8.8, 2.66], [4.01, 2.27, 2.89]], "N": [[4.86, 7.21, 0.58], [10.31, 5.04, 3.61], [6.49, 3.8, 3.34], [9.83, 11.43, 1.93], [5.02, 2.15, 7.06], [10.55, 9.84, 3.97], [6.4, 4.93, 0.74], [3.43, 3.01, 9.05], [9.55, 2.65, 3.81], [7.92, 9.48, 7.83], [7.36, 2.33, 5.8], [9.16, 9.48, 0.21], [8.58, 5.41, 9.83], [11.04, 0.52, 7.92], [7.22, 4.34, 7.97], [7.98, 2.88, 10.46], [8.05, 0.09, 3.98], [9.64, 0.91, 5.99], [2.96, 4.12, 6.43], [0.81, 2.97, 8.76], [10.5, 7.01, 11.28], [3.78, 6.77, 5.27], [6.32, 11.04, 6.72], [8.7, 4.74, 5.55], [1.26, 0.16, 9.59], [6.33, 9.49, 0.57], [5.82, 5.35, 5.86], [7.61, 6.36, 3.32], [6.57, 8.29, 5.18], [8.14, 9.1, 2.71], [5.41, 8.1, 7.32], [8.24, 0.81, 8.58], [0.88, 8.31, 4.81], [10.05, 0.56, 10.61], [11.41, 3.69, 6.09], [6.04, 6.56, 9.65], [0.82, 11.28, 5.32], [7.7, 0.32, 11.46], [1.45, 5.54, 4.7], [6.02, 10.97, 9.52], [9.29, 7.51, 4.81], [9.12, 4.55, 1.0], [1.77, 2.52, 4.45], [10.42, 9.55, 6.56], [7.78, 7.14, 0.35], [10.53, 9.53, 9.36], [9.66, 3.05, 8.16], [2.26, 1.45, 7.02]], "Si": [[2.55, 2.59, 2.88], [9.59, 8.99, 7.96], [10.87, 11.19, 6.27], [6.43, 0.19, 3.2], [9.16, 10.46, 3.19], [0.52, 6.55, 0.56], [6.38, 5.3, 2.58], [8.45, 1.25, 10.24], [4.18, 4.92, 5.08], [2.04, 7.01, 5.43], [10.6, 8.54, 5.12], [11.16, 3.85, 7.81], [6.58, 9.23, 6.65], [1.57, 3.98, 5.42], [9.98, 3.86, 2.39], [8.42, 3.84, 9.1], [0.8, 9.95, 4.15], [10.49, 8.73, 10.93], [7.18, 4.2, 6.19], [7.62, 3.67, 0.54], [10.1, 3.88, 4.96], [9.49, 1.45, 7.6], [5.37, 7.07, 5.88], [7.32, 5.94, 8.69], [9.06, 6.02, 11.41], [3.44, 2.75, 7.34], [7.76, 7.96, 3.96], [4.85, 8.82, 1.18], [9.26, 11.16, 0.38], [4.82, 7.54, 8.85], [7.84, 8.73, 0.99], [11.08, 11.18, 9.52], [6.23, 6.43, 11.38], [1.16, 1.33, 8.32], [6.05, 1.18, 6.09], [7.17, 11.0, 8.25], [8.96, 5.9, 4.29], [6.21, 11.0, 11.24], [6.77, 2.49, 2.41], [8.6, 1.54, 4.76], [2.03, 3.7, 9.76], [2.02, 1.04, 5.35]]}}, "density": {"method": "It's an input.", "g_per_cm3": 2.06}, "pressure": {"method": "The static pressure at that density, in r²SCAN+rVV10 by our DFT code.", "known_error": "It was within 1.5 GPa of VASP's in 19 films. It depends on the quench, and isn't a prediction of a deposited film's stress.", "gpa": -2.9}, "thermal_conductivity": {"method": "Calculated by the harmonic theory of Allen and Feldman, in r²SCAN+rVV10 without spin, by our plane-wave PAW DFT code. That relaxed the cell's atoms again at its volume, to 0.003 eV/Å, and found its force constants by perturbation theory, at 500 eV and the k-point (¼, ¼, ¼). They were interpolated to 4×4×4 wavevectors, with the long-ranged forces of the Born charges. A mode's diffusivity sums its couplings to the others by the heat flux, and we gave that sum's delta function a Gaussian's standard deviation of 1.8 meV, which is four spacings of the lower half of the modes. The modes have Bose–Einstein statistics, and the structure is frozen at every temperature. Anharmonicity, the long free paths of sound waves, any electrons' heat and a film's interfaces are left out.", "known_error": "It failed its check, and can read far too low. For 17 films of silicon nitride, silicon and carbon at room temperature, it gave a median 0.7 of the measured value, and 0.4 to 1.0 for eight in ten. It told them apart no better than one constant does. Hydrogenated silicon came out at a third of the measured value, and a bulk diamond-like carbon at under a tenth. Three carbon films read 0.8 to 1.5 at room temperature, and 0.4 to 0.9 at 100 K.", "at_300_k_w_per_m_k": 0.671, "along_x_y_and_z_at_300_k_w_per_m_k": [0.523, 0.84, 0.649], "by_temperature_w_per_m_k": {"100 K": 0.279, "150 K": 0.419, "200 K": 0.526, "250 K": 0.607, "300 K": 0.671, "400 K": 0.759, "500 K": 0.814, "600 K": 0.849}}, "dielectric_response": {"method": "Perturbation theory in r²SCAN+rVV10 by our DFT code, on a shifted 2×2×2 mesh, with the ions' part from the harmonic modes at Γ. One soft mode can dominate that part in a cell.", "known_error": "These weren't checked against measurements, and defect levels in a quenched cell's gap can inflate them. In 16 cells the electronic constant was a median 7% above that of a method in VASP, and the static one 11%.", "electronic_dielectric_constant": 3.55, "static_dielectric_constant": 6.19, "mean_born_charges_e": {"H": -0.25, "N": -2.24, "Si": 2.74}}, "run_times": ["r²SCAN+rVV10 relaxation, perturbation theory with a field and Allen–Feldman sums in our DFT code (120 atoms): 842 s on 16 vCPUs (AMD EPYC)."]}